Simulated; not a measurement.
{"formula": "Y2In3Sn3", "space_group": "Pmmm", "property": "optical response and colour of a metal", "method": {"name": "r²SCAN", "program": "dft", "known_error": "In our tests on 21 metals, its reflectance near 633 nm missed the measured one by 4 percentage points in the median, but by 19 to 28 in copper, TiN and AuAl₂, and in an earlier test by 38 in VN."}, "notes": ["The spectrum is that of independent particles, without local fields or spin–orbit coupling. The free electrons' damping isn't calculated, but taken as 0.1 eV. The transitions between bands are smeared by 0.1 eV, and their lifetimes, which would smooth peaks and dips, are left out.", "A reflectance is a flat surface's at normal incidence, and the colour is that of its mirror reflection in daylight. They and ε are means over polarisations. The film is free-standing and has that mean ε, and the sunlight is AM1.5G. The sphere is far smaller than the wavelength, and a value for a range is a mean over photon energy.", "The lowest plasmon is taken as the first energy at which ε₁ rises through zero with an ε₂ under 2, or under 5 if that zero is sharp. The strongest peak of energy loss can lie far higher. Over 8 eV ε₁ often grazes zero, so the plasmon can be many eV wide, and another zero could have counted. Its energy hasn't been tested against measurement.", "The remaining notes are on the crystal's structure and ground state.", "r²SCAN puts grey tin, the reference for Sn, about 0.1 eV per atom too far below white tin, the metal (against the real difference in Mehl et al., arXiv:2010.07168). So a metal's formation energy can be about 0.1 eV too high for each Sn atom, as our fit to measured intermetallics also finds, with a wide scatter. That changes its energy above the hull only where elemental Sn is a competing phase."], "structure": {"cell": {"a": 4.697, "b": 4.743, "c": 9.08}, "sites": [["Y", "2q", 0, 0, 0.2531], ["In", "1e", 0, 0.5, 0], ["In", "2t", 0.5, 0.5, 0.247], ["Sn", "1b", 0.5, 0, 0], ["Sn", "1d", 0.5, 0, 0.5], ["Sn", "1g", 0, 0.5, 0.5]], "relaxed_in": "r²SCAN", "starting_structure": "a calculated one from the Materials Project"}, "values": {"unscreened_plasma_energy_of_free_electrons_eV": 6.47, "polarisation_of_plasmon_and_onset": "none, as they are those of the mean ε", "lowest_plasmon_eV": 12.95, "interband_onset_eV": null, "reflectance_percent": {"450 nm": 68, "550 nm": 72, "633 nm": 72, "650 nm": 72}, "permittivity_at_633_nm": {"ε1": -17, "ε2": 24}, "interband_ε2": {"0.5 eV": 96, "0.75 eV": 57, "1 eV": 45, "1.25 eV": 32, "1.5 eV": 28, "2 eV": 23, "3 eV": 12, "5 eV": 6.5}, "plasmonic_quality_−ε1/ε2_at_633_nm": 0.68, "colour_CIELAB": {"L*": 88, "a*": -1, "b*": 2, "C*": 3}, "sunlight_absorbed_by_an_opaque_piece_percent": 25, "daylight_through_a_10_nm_film_percent": 18, "width_of_hyperbolic_range_eV": 0.0, "absorption_of_a_small_sphere_in_water_um2_per_um3": {"400 to 700 nm": 12, "700 to 1350 nm": 3.1}, "mean_interband_ε2_from_800_to_2500_nm": 47}, "ground_state": {"method": "r²SCAN", "program": "dft", "energy_above_hull_meV_per_atom": 27, "magnetic_order": "none"}, "notes_on_the_results": {"notes": ["The free electrons' plasma energy is 6.47 eV (6.5 along a, 6.5 along b and 6.4 along c). With the transitions between bands, the lowest plasmon lies at 12.95 eV, where the mean ε₁ rises through zero and ε₂, with the free electrons' part, is 0.18.", "The mean ε₂ of the transitions between bands is already over 1 at 0.3 eV, the lowest energy that is looked at, so no onset is given. A clear window, in which it stays under 1 just above the plasmon, is looked for only where the plasmon lies under 5 eV.", "At 633 nm, depending on the polarisation, it reflects 72% along a, 74% along b and 69% along c, a contrast of 6 points by the unrounded values.", "The absorption of a small sphere of it in water has no strong, clear peak between 0.5 and 5 eV, but rises to 73 μm² per μm³ by 5 eV. The sphere's plasmon needs ε₁ near −3.5 and a small ε₂."]}, "run_times": {"this_property": ["r²SCAN single point with independent-particle optics (8 atoms, 294 k-points, 147-point k-mesh for the optics, 120 bands, k·p interpolation between the k-points): 65 s on 4 vCPUs (AMD EPYC)."]}}